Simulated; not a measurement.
{"formula": "BiMg2RhO6", "space_group": "R3", "property": "electric field gradients and quadrupole couplings", "method": {"name": "r²SCAN", "program": "dft", "known_error": "In our tests on 74 crystals, 83 quadrupole couplings of various elements lay typically 10% from the measured ones, and within 25% four times in five, though small ones can be far off."}, "notes": ["The gradients are for atoms at rest. Vzz is the tensor's principal value of largest size. A coupling is the size of eQVzz/h, for the isotope's tabulated quadrupole moment Q (Stone, IAEA, INDC(NDS)-0833, 2021, and for Bi arXiv:2503.19488). A site's number counts its element's sites in the structure's order. The gradients are calculated with harder PAW data than usual, which can change the gradients at elements other than Bi by about a tenth.", "Spin–orbit coupling is left out, which can move the gradients at and beside Bi. In our tests it moved some heavy elements' by next to nothing, and Bi's in Bi₂Se₃ by over half."], "caution": "The crystal's structure or ground state is in some doubt; see the notes after the results.", "structure": {"cell": {"a": 5.263, "c": 14.082}, "sites": [["Bi", "3a", 0, 0, 0], ["Mg", "3a", 0, 0, 0.207], ["Mg", "3a", 0, 0, 0.7147], ["Rh", "3a", 0, 0, 0.5099], ["O", "9b", 0.0085, 0.6958, 0.1076], ["O", "9b", 0.0519, 0.3679, 0.271]], "relaxed_in": "r²SCAN", "starting_structure": "a calculated one from the Alexandria database"}, "values": {"sites": {"Bi": {"Vzz_1e21_V_per_m2": 4.62, "asymmetry": 0.0, "Vzz_axis": "along c", "isotope": "209Bi", "quadrupole_coupling_size_MHz": 47.2, "highest_NQR_line_MHz": 7.87}, "Mg1": {"Vzz_1e21_V_per_m2": 0.72, "asymmetry": 0.0, "isotope": "25Mg", "quadrupole_coupling_size_MHz": 3.46, "highest_NQR_line_MHz": 1.04}, "Mg2": {"Vzz_1e21_V_per_m2": 0.79, "asymmetry": 0.0, "isotope": "25Mg", "quadrupole_coupling_size_MHz": 3.81, "highest_NQR_line_MHz": 1.14}, "Rh": {"Vzz_1e21_V_per_m2": -1.95, "asymmetry": 0.0}, "O1": {"Vzz_1e21_V_per_m2": 9.82, "asymmetry": 0.64, "isotope": "17O", "quadrupole_coupling_size_MHz": 6.08, "highest_NQR_line_MHz": 1.71}, "O2": {"Vzz_1e21_V_per_m2": 10.2, "asymmetry": 0.62, "isotope": "17O", "quadrupole_coupling_size_MHz": 6.34, "highest_NQR_line_MHz": 1.79}}}, "ground_state": {"method": "r²SCAN", "program": "dft", "energy_above_hull_meV_per_atom": 63, "magnetic_order": "none"}, "notes_on_the_results": {"notes": ["By Löwdin's projections, Bi's p orbital along the axis of Vzz holds 0.58 electrons, and the two across it 0.57 each on average. These counts move charge from anions to cations, so they compare only between sites with like neighbours, and to about 0.03 electron. In our tests an imbalance of under 0.2 electron followed the gradient poorly.", "The remaining notes are on the crystal's structure and ground state.", "In r²SCAN, a gap as narrow as this crystal's is often half the real one, or less."]}, "run_times": {"this_property": ["r²SCAN single point with electric field gradients (10 atoms, 7×7×7 k-mesh, 800 eV cutoff): 29 s on 4 vCPUs (AMD EPYC).", "r²SCAN single point (10 atoms, 7×7×7 k-mesh): 16 s on 4 vCPUs (AMD EPYC).", "Together these used 3.0 vCPU-minutes."]}}